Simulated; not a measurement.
{"formula": "Y2MgZn4", "space_group": "C2/m", "property": "surface energy and work function", "of": {"face": "(1 0 0)", "terminations": ["Mg, with Zn at 0.98 Å beneath it as cut", "Zn, with YZn at 0.50 Å beneath it as cut"]}, "method": {"name": "r²SCAN on a slab", "program": "dft", "known_error": "In our r²SCAN tests, work functions were 0.2 eV too low on average and up to 0.7 (37 faces of 16 crystals), and five elements' mean surface energies within 21% of measurement; compounds' are untested."}, "notes": ["The surface stress is rough: in our test on one face of a metal, it went from 0.8 to 1.9 N/m with the mesh and the thickness.", "The cut breaks 21.0 Y–Zn (3.08 to 3.34 Å), 10.5 Mg–Zn (2.65 to 2.95 Å), 10.5 Y–Mg (3.33 to 3.45 Å) and 3.5 Zn–Zn (2.47 Å) bonds per nm², for the two new faces together.", "The slab's two sides differ, so its energy and stress are their means, and any pair of numbers is in the order of the terminations.", "The slab is bare and stoichiometric. A learned potential (PET-OMat) chose its cut and starting positions, from which r²SCAN relaxed it, with its middle held. A reconstruction may have been missed, and no other thickness was tried."], "values": {"mean_surface_energy_J_per_m2": 1.21, "work_function_eV": [3.72, 3.65], "mean_tensile_surface_stress_averaged_over_directions_N_per_m": 1.1, "outer_atoms_move_out_from_slab_middle_A": [{"Mg": -0.1}, {"Zn": -0.09}]}, "structure": {"cell": {"a": 10.209, "b": 4.464, "c": 6.404, "beta": 107.26}, "sites": [["Y", "4i", 0.35, 0, 0.241], ["Mg", "2a", 0, 0, 0], ["Zn", "4i", 0.1011, 0, 0.4313], ["Zn", "4i", 0.3449, 0, 0.7396]], "relaxed_in": "r²SCAN", "starting_structure": "a calculated one from the Alexandria database", "slab": {"atoms": 21, "thickness_A": 14.6, "surface_cell": {"a": 4.46, "b": 6.4, "gamma": 90.0}}}, "ground_state": {"method": "r²SCAN", "program": "dft", "energy_above_hull_meV_per_atom": 35, "magnetic_order": "none"}, "notes_on_the_results": {"notes": ["Another cut of this face gives 1.21 J/m²."]}, "run_times": {"this_property": ["The learned potential PET-OMat, first guess at the structure, which DFT may not use (7 atoms): 7 s on 4 vCPUs (AMD EPYC).", "The learned potential PET-OMat, screening and relaxations of candidate slabs, 3 runs (at most 112 atoms): from 21 s (1 face) to 2.0 min (15 faces) on 16 vCPUs, summing to 2.8 min.", "r²SCAN relaxation in a fixed cell, 5 runs (cell with vacuum): from 36 s (21 atoms, 81 k-points, 4 steps) to 1.9 min (42 atoms, 30 k-points, 5 steps) on 16 vCPUs (Intel Xeon), summing to 6.0 min.", "r²SCAN single point, 10 runs: from 13 s (7 atoms, 1,620 k-points) to 1.9 min (42 atoms, 63 k-points, cell with vacuum) on 16 vCPUs, summing to 8.7 min.", "Together these used 4.7 vCPU-hours.", "These runs were for 5 cuts of its faces together."]}}